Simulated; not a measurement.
{"material": "amorphous SnO₂ on monolayer WS₂", "family": "amorphous insulators on monolayer channels", "design": {"channel": "WS2", "host": "Sn", "guest": null, "share": 0.3, "nitrogen": 0}, "what": "one periodic stack of amorphous SnO₂ and monolayer WS₂, with two interfaces", "formula": "Sn40W12H8O84S24", "method": "A stack is periodic, with one perfect trigonal prismatic sheet of 12 formula units between the two faces of a film of the insulator. The film was melted and quenched alone by the learned potential PET-MAD, with every mass set to 25 u, and four hydrogens on each face, which extra anions balance (two H₂O in an oxide). Restraints kept it within 21 Å, the anions apart, and each hydrogen on an anion near its face. That potential, with D3's dispersion, laid the sheet on the film and set the stack's height. Then r²SCAN+rVV10 relaxed its atoms for up to about eight steps at Γ, and r²SCAN at one other k-point lined up the sheet and the film's middle by the potentials at their atoms. The insulator's edges are medians over 6 cells of the glass alone, which PET-MAD quenched and r²SCAN relaxed. They are from PBE0 with 1/ε∞ of exact exchange, in one snapshot of PET-MAD's zero-point and 300 K vibrations. The sheet is cut from the 2H crystal, as r²SCAN+rVV10 relaxes that. Its edges are the free sheet's in HSE06, each moved as spin–orbit coupling moves r²SCAN's. The code is our DFT code, but for the crystal, the spin–orbit shifts and the glass's ε∞, which are VASP's.", "check_against_measurements": {"summary": "This method failed its check, against 20 barriers for holes by photoemission on MoS₂ and WS₂ of one or more layers. A change of insulator was 1.31 eV off (root mean square), where 0.5 was allowed and predicting no change gives 1.28. The values were 1.0 eV off, and the worst, one each of TiO₂ and ZnO, 2.5 eV. Three changes of channel on silica were 0.95 eV off, against 0.57. Six conduction edges by internal photoemission were from 0.4 eV too low to 1.4 eV too high. These figures are from before hydrogen was tethered to the anions in the melt. The channel's gap, which the barrier for electrons subtracts, is unchecked, as are the density, the permittivity and the bonds.", "properties": {}}, "caveats": ["The barriers rest on the dipoles of the film's faces, which the potential and the assumed amount of hydrogen set, and the standard errors leave that out. The potential feels no long-range field, and nothing keeps a film unpolarised. So a stack's barriers are for the film's middle, between faces whose own can differ by 2 eV. An insulator that is grown on a sheet may meet it quite differently, and its screening of the sheet's gap isn't included.", "A stack has a gap if r²SCAN gives it over 0.3 eV at its one k-point. The others are averaged in, and the mean is unsound if they are the majority.", "By our own rule, a cell is partly crystallised if its cations' strongest Bragg peak is over half a perfect crystal's. Glassy ones have 0.15 to 0.4 of it, and some lie between.", "The hybrid's gaps of these glasses can miss those of real films by about 2 eV either way. Silica's is 9.9 eV against a measured 8.9 (Afanas'ev and Stesmans, 2000).", "The quick quench leaves defects in some films, such as molecules of water, or silicon with under four anions."], "this_stack": {"electron_barrier_ev": -2.215, "hole_barrier_ev": 3.014, "r2scan_gap_at_one_k_point_ev": 0.392}, "mean_of_all_stacks": {"electron_barrier_ev": -2.174, "hole_barrier_ev": 2.972, "percent_with_a_gap": 56.25}, "partly_crystallised": false, "strongest_bragg_peak_of_the_cations": 0.278, "closest_pair_across_without_hydrogen": {"atoms": "S–O", "angstrom": 2.83}, "hydrogens_on_no_anion": 0, "oxygens_with_two_or_more_hydrogens": 2, "quench_ps": 14.4, "structure_from_learned_potential": {"lattice_angstrom": [[10.97, 0.0, 0.0], [-5.485, 9.5, 0.0], [0.0, 0.0, 25.978]], "sites_fractional": [["W", 0.2078, 0.6517, 0.0641], ["S", 0.8726, 0.3183, 0.0046], ["S", 0.8735, 0.3196, 0.1249], ["W", 0.3725, 0.9861, 0.0649], ["S", 0.0403, 0.6506, 0.0046], ["S", 0.0419, 0.6522, 0.1232], ["W", 0.2065, 0.1515, 0.0649], ["S", 0.8728, 0.8186, 0.0043], ["S", 0.8731, 0.818, 0.1246], ["W", 0.3733, 0.4857, 0.0648], ["S", 0.0399, 0.1506, 0.0057], ["S", 0.0395, 0.1521, 0.125], ["W", 0.5405, 0.819, 0.0647], ["S", 0.2064, 0.4843, 0.0041], ["S", 0.2065, 0.4858, 0.1248], ["W", 0.5395, 0.3197, 0.0648], ["S", 0.2064, 0.9857, 0.0045], ["S", 0.2051, 0.9845, 0.125], ["W", 0.7061, 0.652, 0.0646], ["S", 0.3727, 0.3187, 0.0046], ["S", 0.3725, 0.3189, 0.1246], ["W", 0.8727, 0.9847, 0.0648], ["S", 0.5396, 0.6523, 0.0044], ["S", 0.5399, 0.6524, 0.1249], ["W", 0.7068, 0.1525, 0.065], ["S", 0.3743, 0.8211, 0.0053], ["S", 0.3735, 0.8188, 0.1244], ["W", 0.8725, 0.4845, 0.0646], ["S", 0.5398, 0.1526, 0.0049], ["S", 0.5396, 0.1535, 0.1247], ["W", 0.0399, 0.8187, 0.0642], ["S", 0.7063, 0.4855, 0.0044], ["S", 0.7064, 0.4862, 0.1248], ["W", 0.0395, 0.3186, 0.0647], ["S", 0.7069, 0.9861, 0.0046], ["S", 0.7064, 0.9855, 0.125], ["Sn", 0.3836, 0.8241, 0.276], ["O", 0.737, 0.6486, 0.861], ["O", 0.4161, 0.5853, 0.5855], ["Sn", 0.6405, 0.3442, 0.4524], ["O", 0.7135, 0.881, 0.5868], ["O", 0.3209, 0.2392, 0.4227], ["O", 0.7846, 0.4086, 0.6296], ["O", 0.2244, 0.8107, 0.2347], ["Sn", 0.6057, 0.1937, 0.8063], ["Sn", 0.7782, 0.6257, 0.3782], ["O", 0.9059, 0.5653, 0.8077], ["Sn", 0.9266, 0.8098, 0.8567], ["O", 0.5513, 0.9363, 0.3249], ["O", 0.2091, 0.5319, 0.6712], ["O", 0.1284, 0.6323, 0.4226], ["Sn", 0.91, 0.166, 0.3788], ["O", 0.6704, 0.9321, 0.8175], ["Sn", 0.1228, 0.318, 0.66], ["O", 0.0999, 0.6858, 0.6044], ["O", 0.0855, 0.144, 0.6136], ["O", 0.5939, 0.4802, 0.4146], ["Sn", 0.1052, 0.786, 0.532], ["Sn", 0.4399, 0.8447, 0.8338], ["Sn", 0.1499, 0.684, 0.8836], ["O", 0.2267, 0.769, 0.8141], ["O", 0.7808, 0.2827, 0.479], ["O", 0.4482, 0.3368, 0.6089], ["Sn", 0.7062, 0.5338, 0.7964], ["O", 0.8405, 0.1567, 0.3088], ["Sn", 0.2927, 0.6191, 0.4654], ["Sn", 0.066, 0.7221, 0.7588], ["Sn", 0.301, 0.6499, 0.7345], ["Sn", 0.6634, 0.1492, 0.2928], ["O", 0.0487, 0.4793, 0.8757], ["O", 0.2688, 0.9843, 0.3418], ["O", 0.9955, 0.2403, 0.7969], ["O", 0.8176, 0.4857, 0.4162], ["O", 0.4431, 0.6994, 0.2467], ["Sn", 0.2672, 0.1423, 0.6023], ["O", 0.4759, 0.4579, 0.2264], ["O", 0.8605, 0.1526, 0.5608], ["Sn", 0.49, 0.452, 0.6761], ["O", 0.4162, 0.8032, 0.6337], ["O", 0.9171, 0.6431, 0.7063], ["O", 0.0, 0.24, 0.9066], ["O", 0.5064, 0.2822, 0.5115], ["O", 0.7234, 0.6949, 0.7569], ["O", 0.262, 0.9954, 0.5512], ["O", 0.1105, 0.4342, 0.492], ["O", 0.7802, 0.3094, 0.757], ["O", 0.5077, 0.1492, 0.4238], ["Sn", 0.4017, 0.5219, 0.2833], ["Sn", 0.1275, 0.5205, 0.3466], ["Sn", 0.862, 0.0986, 0.8454], ["Sn", 0.9261, 0.9318, 0.436], ["O", 0.4728, 0.0331, 0.8469], ["O", 0.9256, 0.6431, 0.215], ["O", 0.9697, 0.3631, 0.3911], ["O", 0.1008, 0.5402, 0.7596], ["O", 0.7221, 0.0336, 0.4124], ["O", 0.2574, 0.2638, 0.5367], ["Sn", 0.07, 0.2584, 0.534], ["O", 0.5534, 0.0212, 0.5199], ["O", 0.9216, 0.2183, 0.6776], ["O", 0.9774, 0.7878, 0.397], ["O", 0.4734, 0.6285, 0.7031], ["O", 0.923, 0.9787, 0.8794], ["Sn", 0.8991, 0.6147, 0.6334], ["Sn", 0.4096, 0.0617, 0.4926], ["Sn", 0.6861, 0.2876, 0.6893], ["O", 0.7489, 0.7932, 0.3924], ["O", 0.9534, 0.5971, 0.5112], ["O", 0.7523, 0.3144, 0.2434], ["Sn", 0.5832, 0.8287, 0.3824], ["Sn", 0.7894, 0.7774, 0.5416], ["Sn", 0.4599, 0.4436, 0.5407], ["O", 0.2331, 0.7892, 0.7097], ["O", 0.0336, 0.8663, 0.7922], ["O", 0.578, 0.3499, 0.8273], ["O", 0.6633, 0.5773, 0.5262], ["O", 0.3807, 0.354, 0.3303], ["Sn", 0.3899, 0.1806, 0.3621], ["O", 0.6287, 0.1028, 0.6489], ["O", 0.6509, 0.6117, 0.6366], ["O", 0.9316, 0.7753, 0.5894], ["O", 0.428, 0.67, 0.7992], ["O", 0.5207, 0.1335, 0.7334], ["O", 0.4069, 0.5199, 0.4773], ["O", 0.3493, 0.7527, 0.9012], ["O", 0.2477, 0.4933, 0.4003], ["O", 0.1963, 0.4554, 0.2898], ["Sn", 0.9608, 0.4657, 0.4604], ["O", 0.3225, 0.0566, 0.6562], ["O", 0.9571, 0.1437, 0.4697], ["O", 0.527, 0.0159, 0.2372], ["O", 0.2365, 0.2221, 0.8866], ["O", 0.4768, 0.864, 0.7408], ["O", 0.1191, 0.4029, 0.5905], ["Sn", 0.5653, 0.7391, 0.6343], ["Sn", 0.1753, 0.8204, 0.3881], ["O", 0.4949, 0.6281, 0.3517], ["O", 0.9859, 0.5719, 0.323], ["Sn", 0.7409, 0.0718, 0.4929], ["O", 0.752, 0.8853, 0.4862], ["O", 0.2341, 0.8998, 0.4603], ["Sn", 0.6239, 0.7982, 0.7555], ["O", 0.7774, 0.2281, 0.8506], ["O", 0.4467, 0.7964, 0.4361], ["Sn", 0.2441, 0.6217, 0.5989], ["O", 0.2871, 0.3211, 0.6926], ["O", 0.2635, 0.713, 0.5282], ["O", 0.6139, 0.4152, 0.7207], ["O", 0.5663, 0.2387, 0.3244], ["O", 0.9799, 0.8723, 0.5009], ["O", 0.0117, 0.0628, 0.3779], ["O", 0.726, 0.5724, 0.3071], ["O", 0.2661, 0.7364, 0.34], ["Sn", 0.8377, 0.5048, 0.2704], ["Sn", 0.7893, 0.0647, 0.6322], ["Sn", 0.9518, 0.3968, 0.8063], ["O", 0.7039, 0.8971, 0.6849], ["Sn", 0.3953, 0.4408, 0.4021], ["O", 0.0489, 0.7793, 0.9058], ["Sn", 0.4209, 0.9614, 0.6831], ["H", 0.5012, 0.0601, 0.2103], ["H", 0.4879, 0.383, 0.2403], ["H", 0.2517, 0.8164, 0.1991], ["H", 0.0234, 0.7049, 0.2252], ["H", 0.2062, 0.1547, 0.8588], ["H", 0.0883, 0.238, 0.9017], ["H", 0.3291, 0.2955, 0.8763], ["H", 0.0241, 0.3404, 0.8993]]}, "structure_after_r2scan": {"lattice_angstrom": [[10.97, 0.0, 0.0], [-5.485, 9.5, 0.0], [0.0, 0.0, 25.978]], "sites_fractional": [["W", 0.2792, 0.6669, 0.0626], ["S", 0.9432, 0.3334, 0.0031], ["S", 0.9439, 0.3345, 0.1238], ["W", 0.4437, 0.9997, 0.0625], ["S", 0.1116, 0.6654, 0.0026], ["S", 0.1113, 0.6668, 0.1221], ["W", 0.2775, 0.1671, 0.0625], ["S", 0.9424, 0.8353, 0.003], ["S", 0.9445, 0.8336, 0.1233], ["W", 0.4439, 0.5002, 0.0629], ["S", 0.1101, 0.1669, 0.0031], ["S", 0.1118, 0.1678, 0.1236], ["W", 0.6112, 0.8339, 0.0639], ["S", 0.2772, 0.4995, 0.0023], ["S", 0.2781, 0.5007, 0.1235], ["W", 0.6101, 0.3337, 0.0619], ["S", 0.2773, 0.0, 0.0019], ["S", 0.2766, 0.9999, 0.1225], ["W", 0.7771, 0.6671, 0.063], ["S", 0.4433, 0.3338, 0.0018], ["S", 0.4443, 0.3331, 0.1225], ["W", 0.9438, 0.0009, 0.0635], ["S", 0.6108, 0.668, 0.0028], ["S", 0.6102, 0.6659, 0.1238], ["W", 0.7776, 0.1671, 0.0633], ["S", 0.447, 0.8344, 0.0032], ["S", 0.4431, 0.8334, 0.1237], ["W", 0.9425, 0.4996, 0.0629], ["S", 0.611, 0.1661, 0.0022], ["S", 0.6097, 0.1676, 0.1227], ["W", 0.1098, 0.8335, 0.0621], ["S", 0.7774, 0.5013, 0.0019], ["S", 0.775, 0.4985, 0.1227], ["W", 0.1106, 0.334, 0.0632], ["S", 0.7772, 0.0005, 0.0031], ["S", 0.7777, 0.0012, 0.1242], ["Sn", 0.3726, 0.8301, 0.2757], ["O", 0.7087, 0.6359, 0.8611], ["O", 0.393, 0.5822, 0.5856], ["Sn", 0.6212, 0.3465, 0.4549], ["O", 0.69, 0.875, 0.5873], ["O", 0.3019, 0.2398, 0.4237], ["O", 0.768, 0.4072, 0.6318], ["O", 0.2185, 0.8353, 0.2384], ["Sn", 0.587, 0.1831, 0.8068], ["Sn", 0.7595, 0.6232, 0.3771], ["O", 0.8804, 0.5519, 0.8086], ["Sn", 0.9003, 0.794, 0.8614], ["O", 0.5336, 0.9388, 0.3266], ["O", 0.1824, 0.5284, 0.6716], ["O", 0.1113, 0.6325, 0.4232], ["Sn", 0.8932, 0.1659, 0.3813], ["O", 0.649, 0.9259, 0.8171], ["Sn", 0.1, 0.3141, 0.6618], ["O", 0.0768, 0.682, 0.6044], ["O", 0.0637, 0.1371, 0.6184], ["O", 0.5753, 0.4802, 0.4145], ["Sn", 0.0857, 0.7841, 0.532], ["Sn", 0.4144, 0.8343, 0.836], ["Sn", 0.1285, 0.6682, 0.8893], ["O", 0.2001, 0.7581, 0.8187], ["O", 0.7613, 0.2828, 0.4804], ["O", 0.4219, 0.3324, 0.6106], ["Sn", 0.6824, 0.5227, 0.7973], ["O", 0.8245, 0.1564, 0.3112], ["Sn", 0.2739, 0.6183, 0.4664], ["Sn", 0.0434, 0.7142, 0.7627], ["Sn", 0.2775, 0.6452, 0.7348], ["Sn", 0.6521, 0.1556, 0.2935], ["O", 0.0336, 0.4662, 0.875], ["O", 0.2462, 0.9865, 0.3443], ["O", 0.9684, 0.2259, 0.794], ["O", 0.7966, 0.483, 0.4162], ["O", 0.4233, 0.6977, 0.248], ["Sn", 0.2429, 0.1372, 0.6035], ["O", 0.4509, 0.4524, 0.227], ["O", 0.84, 0.1458, 0.5613], ["Sn", 0.4685, 0.4483, 0.6783], ["O", 0.3923, 0.7982, 0.6344], ["O", 0.8987, 0.6452, 0.7082], ["O", 0.001, 0.2264, 0.9029], ["O", 0.4842, 0.2809, 0.5132], ["O", 0.6849, 0.6744, 0.756], ["O", 0.2402, 0.9932, 0.5517], ["O", 0.0899, 0.4355, 0.4933], ["O", 0.7596, 0.3009, 0.7575], ["O", 0.4903, 0.1521, 0.4253], ["Sn", 0.3813, 0.5196, 0.2835], ["Sn", 0.1114, 0.5225, 0.3476], ["Sn", 0.8436, 0.0879, 0.8455], ["Sn", 0.9051, 0.9263, 0.4365], ["O", 0.4484, 0.0237, 0.8459], ["O", 0.9357, 0.6479, 0.2135], ["O", 0.9522, 0.3637, 0.3917], ["O", 0.0785, 0.5323, 0.7605], ["O", 0.7022, 0.0319, 0.4133], ["O", 0.2314, 0.2585, 0.5381], ["Sn", 0.0476, 0.2585, 0.5336], ["O", 0.5321, 0.0196, 0.5202], ["O", 0.8975, 0.2155, 0.6777], ["O", 0.9575, 0.7842, 0.3979], ["O", 0.448, 0.6231, 0.7029], ["O", 0.887, 0.9586, 0.8817], ["Sn", 0.8783, 0.6137, 0.6356], ["Sn", 0.3886, 0.0605, 0.4931], ["Sn", 0.6662, 0.2803, 0.6898], ["O", 0.7287, 0.7898, 0.3929], ["O", 0.9329, 0.5979, 0.5101], ["O", 0.744, 0.322, 0.2455], ["Sn", 0.5636, 0.8275, 0.3827], ["Sn", 0.7674, 0.7731, 0.5421], ["Sn", 0.4357, 0.4396, 0.5423], ["O", 0.2099, 0.786, 0.7124], ["O", 0.0054, 0.8546, 0.7962], ["O", 0.5542, 0.3368, 0.8267], ["O", 0.6396, 0.5732, 0.5268], ["O", 0.3622, 0.3529, 0.3311], ["Sn", 0.3727, 0.182, 0.3631], ["O", 0.6076, 0.0963, 0.6487], ["O", 0.6265, 0.606, 0.6374], ["O", 0.9075, 0.7719, 0.5909], ["O", 0.4034, 0.6634, 0.7994], ["O", 0.4999, 0.1259, 0.7338], ["O", 0.3849, 0.5157, 0.4786], ["O", 0.3309, 0.7463, 0.9038], ["O", 0.2289, 0.4923, 0.4014], ["O", 0.1759, 0.4519, 0.2913], ["Sn", 0.9409, 0.4654, 0.46], ["O", 0.301, 0.0512, 0.6565], ["O", 0.9369, 0.1457, 0.4695], ["O", 0.524, 0.0207, 0.2377], ["O", 0.2174, 0.1835, 0.8703], ["O", 0.4544, 0.8573, 0.7405], ["O", 0.0983, 0.3976, 0.5915], ["Sn", 0.5418, 0.7341, 0.6351], ["Sn", 0.156, 0.8186, 0.3879], ["O", 0.4762, 0.6275, 0.3521], ["O", 0.97, 0.5757, 0.3257], ["Sn", 0.7195, 0.0698, 0.4935], ["O", 0.734, 0.8847, 0.4872], ["O", 0.215, 0.8983, 0.4605], ["Sn", 0.5991, 0.7907, 0.7563], ["O", 0.7582, 0.2168, 0.8517], ["O", 0.4293, 0.7944, 0.4374], ["Sn", 0.2211, 0.6176, 0.5994], ["O", 0.2656, 0.3233, 0.6959], ["O", 0.2431, 0.7113, 0.529], ["O", 0.5915, 0.4059, 0.7205], ["O", 0.5478, 0.2371, 0.3251], ["O", 0.9597, 0.8696, 0.5019], ["O", 0.9922, 0.06, 0.3795], ["O", 0.7157, 0.578, 0.305], ["O", 0.2502, 0.7381, 0.3396], ["Sn", 0.8337, 0.5159, 0.2685], ["Sn", 0.7679, 0.0579, 0.6333], ["Sn", 0.9312, 0.3864, 0.8072], ["O", 0.6838, 0.891, 0.6858], ["Sn", 0.3771, 0.4411, 0.4026], ["O", 0.0167, 0.7542, 0.9091], ["Sn", 0.3981, 0.9557, 0.6843], ["H", 0.5211, 0.0594, 0.2044], ["H", 0.4673, 0.38, 0.2409], ["H", 0.2523, 0.905, 0.2111], ["H", 0.0311, 0.7147, 0.2256], ["H", 0.1873, 0.111, 0.8444], ["H", 0.0846, 0.2187, 0.8937], ["H", 0.3158, 0.2466, 0.8628], ["H", 0.0261, 0.327, 0.8974]]}, "definitions": "The barrier for holes is the channel's valence edge less the insulator's, and that for electrons is the insulator's conduction edge less the channel's. By our own rule, the glass's valence edge passes over one filled level for every 20 anions, which in oxides usually puts it 0.2 to 0.7 eV under the highest, and with nitrogen can put it further. Its conduction edge passes over up to as many empty levels that are spread over fewer than ten atoms.", "run_times": ["r²SCAN and HSE06 on the channel in our DFT code, 2 runs (3 to 12 atoms): 22 to 28 s each on 16 vCPUs (AMD EPYC, Intel Xeon).", "melt, quench and vibrations of the glass with PET-MAD, 6 runs (111 atoms): 838 to 2,584 s each on 4 vCPUs (AMD EPYC, Intel Xeon).", "r²SCAN relaxation of the glass in our DFT code, 6 runs (111 atoms): 96 to 337 s each on 16 vCPUs (AMD EPYC).", "levels of the glass in our DFT code, once with HSE06 and twice with dielectric-dependent PBE0, 6 runs (111 atoms): 281 to 1,157 s each on 16 vCPUs (AMD EPYC, Intel Xeon).", "melt and quench of the film with PET-MAD, 16 runs (132 atoms): 1,699 to 2,839 s each on 4 vCPUs (AMD EPYC).", "relaxation of the sheet on the film with PET-MAD and D3, 16 runs (168 atoms): 513 to 795 s each on 4 vCPUs (AMD EPYC).", "r²SCAN+rVV10 relaxation of the stack in our DFT code, 16 runs (168 atoms): 69 to 155 s each on 16 vCPUs (AMD EPYC, Intel Xeon)."]}